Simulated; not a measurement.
{"formula": "NaLiPuCl6", "space_group": "P-31c", "property": "band gap", "method": {"name": "HSE06, without phonons or spin–orbit coupling", "program": "dft", "known_error": "We have no test on such magnets, and in our tests on four magnetic dioxides of actinides HSE06 missed the measured gap by 0.3 eV on average."}, "notes": ["The least direct gap is taken within one spin.", "Spin–orbit coupling, which is left out, splits a partly filled f shell, and may change this gap markedly.", "The remaining notes are on the crystal's structure and ground state.", "A partly filled 5f shell has several states in r²SCAN, and a calculation can end in one that is up to 0.1 eV per atom above the lowest, with another gap and another ranking of the magnetic orders.", "r²SCAN puts the filled 5f levels of plutonium too high and the empty ones too low, so the real gap may be much wider than r²SCAN's, as it was by 1.5 to 2 eV in our tests of three dioxides.", "r²SCAN+rVV10 can choose the wrong magnetic order, or give one to a crystal that really has none."], "caution": "The crystal's structure or ground state is in some doubt; see the notes after the results.", "structure": {"cell": {"a": 6.565, "c": 12.081}, "sites": [["Na", "2b", 0, 0, 0], ["Li", "2c", "1/3", "2/3", 0.25], ["Pu", "2d", "2/3", "1/3", 0.25], ["Cl", "12i", -0.0055, 0.3482, 0.6301]], "relaxed_in": "r²SCAN+rVV10", "starting_structure": "a calculated one from the Alexandria database"}, "values": {"band_gap_eV": 2.73, "gap_type": "indirect", "valence_top_at": "Γ", "conduction_bottom_at": "L", "least_direct_gap_eV": 2.78, "least_direct_gap_at": "Γ", "band_gap_with_spin_orbit_eV": null}, "ground_state": {"method": "r²SCAN+rVV10", "program": "dft", "energy_above_hull_meV_per_atom": 0, "band_gap_eV": 1.13, "band_gap_with_spin_orbit_eV": 1.05, "magnetic_order": "ferromagnetic", "kind_of_order_is_decided_in_this_method": false}, "notes_on_the_results": {"notes": ["Both edges belong to the majority spin.", "HSE06 with spin–orbit coupling isn't set up here for magnets. The change that the coupling makes in r²SCAN+rVV10 would leave a gap of 2.65 eV, but what it does to this partly filled shell there needn't hold in HSE06.", "The remaining notes are on the crystal's structure and ground state.", "The ground state's moments on plutonium are the spins alone, without the orbital moments that spin–orbit coupling brings. The real moments on plutonium, and their order, may be quite different, or they may vanish.", "The magnetic order is undecided, since the lowest states are too close to rank with confidence.", "A distortion to a lower symmetry strains the crystal by up to 1.2% and shifts atoms by up to 0.05 Å, which is averaged out in the structure that is given."]}, "run_times": {"this_property": ["HSE06 single point with band energies (18 atoms, 24 k-points, bands at 2 k-points, spin-polarised): 11 min on 16 vCPUs (Intel Xeon).", "HSE06 single point with band energies (18 atoms, 24 k-points, bands at 2 k-points, spin-polarised): 6.7 min on 32 vCPUs (Intel Xeon).", "PBEsol+U single point, 2 runs (18 atoms, 12 k-points, spin-polarised): 20 to 33 s each on 4 vCPUs (Intel Xeon).", "PBEsol+U search for the lowest filling of the orbitals (18 atoms, 12 k-points, spin-polarised, light settings): 4.2 min on 4 vCPUs (Intel Xeon).", "Together these used 6.8 vCPU-hours."]}}